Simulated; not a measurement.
{"formula": "K4RaH6", "space_group": "Cmcm", "property": "refractive index and optical absorption", "method": {"name": "r²SCAN by independent particles, moved to HSE06's gap, without excitons, local fields, phonons or spin–orbit coupling", "program": "dft", "known_error": "In our tests on 54 crystals with direct gaps over 1.2 eV, it missed the refractive index measured below the gap by 3% on average, while Abbe numbers were about a quarter too high, and absorption near the edge was often only half the measured."}, "notes": ["The onsets share the error of HSE06's gap. In our tests on 150 semiconductors to which it gave 1 to 4 eV, HSE06 missed the measured gap by 0.3 eV on average, and was up to about 1 eV too narrow in ionic ones.", "The remaining notes are on the crystal's structure and ground state.", "Nearly all the compounds of Ra from which the hull is built are copies of like elements' compounds, so a missing competing phase is likelier than usual.", "The gap in r²SCAN is typically 20 to 30% too narrow, by our tests."], "caution": "Some of these results are doubtful; see the notes after them.", "values": {"refractive_index_at_long_wavelengths": 1.66, "electronic_permittivity": 2.77, "refractive_index_at_589_nm": 1.72, "refractive_index_at_589_nm_by_polarisation": {"along a": 1.74, "along b": 1.71, "along c": 1.7}, "birefringence_at_long_wavelengths": 0.032, "birefringence_at_589_nm": 0.038, "abbe_number": 17, "onset_of_direct_absorption_at_1_per_μm_eV": 3.9, "onset_above_band_gap_eV": 0.08, "onset_of_direct_absorption_at_10_per_μm_eV": 4.44, "direct_absorption_at_589_nm_per_μm": 0, "efficiency_of_an_ideal_solar_cell_0.5_μm_thick_by_direct_absorption_percent": 0.1}, "structure": {"cell": {"a": 3.988, "b": 13.189, "c": 19.064}, "sites": [["K", "8f", 0, 0.0906, 0.1346], ["K", "8f", 0, 0.3615, 0.0433], ["Ra", "4c", 0, 0.834, 0.25], ["H", "4a", 0, 0, 0], ["H", "4c", 0, 0.196, 0.25], ["H", "8f", 0, 0.2671, 0.5969], ["H", "8f", 0, 0.4404, 0.1706]], "relaxed_in": "r²SCAN", "starting_structure": "a guess, made by putting other elements into another crystal's structure, with its cell estimated from like compounds, by learned potentials and a fit to DFT's volumes"}, "ground_state": {"method": "r²SCAN", "program": "dft", "energy_above_hull_meV_per_atom": 36, "magnetic_order": "none"}, "notes_on_the_results": {"notes": ["Every transition is moved up by 0.61 eV, which makes the least direct gap 3.88 eV, as in HSE06. The band gap in HSE06 is 3.82 eV, and without phonons nothing is absorbed between the two.", "The transition across r²SCAN's least direct gap, at Γ, is allowed: its Kane energy 2|p|²/m is 1.75 eV, as a mean over polarisations (0.00 along a, 5.2 along b and 0.00 along c).", "Some polarisation reaches 1 per μm at 3.88 eV, and at 4.44 eV all of them do, a spread of 0.56 eV. By axis, it is first reached at 4.32 eV along a, 3.88 eV along b and 4.44 eV along c.", "Up to 11 eV, the mean ε₂, smoothed by 0.1 eV, has peaks of 3.9 at 5.6 eV and 2.1 at 8.7 eV.", "Spin–orbit coupling, which is left out, narrows the least direct gap by 0.07 eV, and may move the onsets by as much."]}, "run_times": {"this_property": ["HSE06 single point with band energies (22 atoms, 15 k-points, bands at 5 k-points): 20 s on 32 vCPUs (Intel Xeon).", "r²SCAN single point with independent-particle optics, 2 runs (22 atoms, 40 k-points): 24 s (1 k-point for the optics, 53 empty bands) and 13 min (104 empty bands, k·p interpolation between the k-points) on 4 vCPUs (Intel Xeon).", "Together these used 65 vCPU-minutes."]}}